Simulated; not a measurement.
{"formula": "Tl2TiO3", "space_group": "Pnma", "property": "Seebeck coefficient against doping and temperature", "of": {"carriers": "holes"}, "method": {"name": "Boltzmann equation at a constant relaxation time, on HSE06's bands with spin–orbit coupling, as our own script fitted them to its levels and r²SCAN's", "program": "The DFT code and BoltzTraP2 26.3.1", "known_error": "In our only tests with gaps over 1 eV in r²SCAN, on three oxides and TiCoSb, whose gaps reach 2.2 eV, it fell short of all 14 measured coefficients, typically by a third. Our checks add no k-points between the lines that a note describes, so a value can occasionally be off by several times what they show, above all where many bands cross near an edge, as in a supercell."}, "notes": ["Each mass is that of one parabolic band with as many holes and the same conductivity or Seebeck coefficient.", "The values without an axis are for grains of all orientations side by side.", "While one sign of carrier conducts, the coefficient depends on how the relaxation time changes with energy, and not on its length. The second set of values has scattering in proportion to the density of states, which in doped crystals missed measurements by more, nearly always falling short, and sometimes had the wrong sign.", "Doping only moves the Fermi level in the static crystal's bands, which is crude at 10²¹ per cm³. Phonon drag and polarons are left out, and whether the crystal can be so doped or so heated isn't calculated.", "The remaining notes are on the crystal's structure and ground state.", "The gap in r²SCAN is typically 20 to 30% too narrow, by our tests.", "With spin–orbit coupling a gap in r²SCAN is usually too narrow, so it needn't be nearer the real one than the gap without."], "caution": "Some of these results are doubtful; see the notes after them.", "values": {"net_doping_per_cm3": [1e+18, 1e+19, 1e+20, 1e+21], "seebeck_coefficient_microvolt_per_K": {"300 K": [736, 538, 339, 137], "600 K": [779, 581, 382, 179], "900 K": [798, 600, 401, 198]}, "seebeck_coefficient_with_scattering_by_density_of_states_microvolt_per_K": {"300 K": [739, 540, 341, 134], "600 K": [773, 575, 376, 170], "900 K": [797, 599, 400, 198]}, "seebeck_coefficient_by_axis_microvolt_per_K": {"a": {"300 K": [748, 550, 350, 145], "600 K": [789, 590, 391, 187], "900 K": [804, 606, 407, 203]}, "b": {"300 K": [704, 506, 308, 119], "600 K": [767, 568, 370, 174], "900 K": [800, 602, 404, 206]}, "c": {"300 K": [740, 541, 342, 135], "600 K": [775, 576, 377, 172], "900 K": [790, 592, 392, 188]}}, "conductivity_over_relaxation_time_1e18_per_ohm_m_s": {"300 K": [0.0092, 0.092, 0.93, 10], "600 K": [0.0098, 0.098, 0.98, 10], "900 K": [0.0093, 0.093, 0.92, 9.0]}, "conductivity_over_relaxation_time_by_axis_1e18_per_ohm_m_s": {"a": {"300 K": [0.011, 0.11, 1.1, 13], "600 K": [0.013, 0.13, 1.3, 13], "900 K": [0.012, 0.12, 1.2, 12]}, "b": {"300 K": [0.0053, 0.053, 0.52, 4.8], "600 K": [0.0047, 0.047, 0.47, 4.5], "900 K": [0.0043, 0.043, 0.43, 4.2]}, "c": {"300 K": [0.011, 0.11, 1.2, 13], "600 K": [0.012, 0.12, 1.2, 12], "900 K": [0.011, 0.11, 1.1, 11]}}, "fermi_level_below_the_valence_band_top_eV": {"300 K": [-0.16, -0.1, -0.04, 0.04], "600 K": [-0.36, -0.24, -0.12, 0.02], "900 K": [-0.58, -0.4, -0.22, -0.02]}, "conductivity_mass_in_electron_masses": {"300 K": [3.1, 3.1, 3.0, 2.8], "600 K": [2.9, 2.9, 2.9, 2.8], "900 K": [3.0, 3.0, 3.0, 3.1]}, "seebeck_mass_in_electron_masses": {"300 K": [6.6, 6.5, 6.4, 5.4], "600 K": [4.6, 4.6, 4.5, 4.0], "900 K": [3.5, 3.5, 3.5, 3.1]}, "highest_power_factor_over_relaxation_time_1e10_W_per_m_K2_s": {"300 K": 20, "600 K": 32, "900 K": 35}, "doping_at_that_power_factor_per_cm3": {"300 K": 7e+20, "600 K": 1e+21, "900 K": 1e+21}, "seebeck_coefficient_at_that_power_factor_microvolt_per_K": {"300 K": 164, "600 K": 182, "900 K": 198}, "gap_of_these_bands_eV": 2.72}, "structure": {"cell": {"a": 12.559, "b": 3.793, "c": 9.744}, "sites": [["Tl", "4c", 0.1019, 0.25, 0.1393], ["Tl", "4c", 0.1538, 0.25, 0.7628], ["Ti", "4c", 0.4037, 0.25, 0.9645], ["O", "4c", 0.0546, 0.25, 0.4617], ["O", "4c", 0.3036, 0.25, 0.0937], ["O", "4c", 0.3448, 0.25, 0.7938]], "relaxed_in": "r²SCAN", "starting_structure": "a calculated one from the Materials Project"}, "ground_state": {"method": "r²SCAN", "program": "dft", "energy_above_hull_meV_per_atom": 0, "magnetic_order": "none"}, "notes_on_the_results": {"notes": ["The bands are r²SCAN's, corrected by a fit to HSE06's own levels at 38 k-points. Near the edges the fit misses a point that is left out of it by about 3 meV, on average.", "The bands have a gap of 2.72 eV, against a gap of 2.26 eV in r²SCAN with spin–orbit coupling.", "The sums count the calculated bands' states within 1.2 eV of the band edges, with BoltzTraP2's limit on the Fermi function's argument (fd._FD_XMAX) set to 60. For the second set, our script finds the mean squared velocity at each energy in bins of 0.005 meV, on up to eight randomly shifted k-meshes.", "BoltzTraP2 interpolated the bands from 1,071 k-points that symmetry leaves distinct, and misses further points near the edges by about 1 meV. The crystal's lattice planes lie up to 12.6 Å apart, so each k-point near a band edge was put on a line of 16 across the zone, at right angles to those planes. As a check, the sums were repeated with lines of half as many, and with a Fourier series that is smoother from one line to the next, each time with other random shifts. That changes the given tables of Seebeck coefficients and conductivities by 4% or less, with a coefficient's size taken as at least 86 μV/K and at most 500.", "The highest power factor is sought among the dopings of 10¹⁷ to 10²¹ per cm³ that give the coefficient the carriers' own sign, and leave the Fermi level within 0.5 eV of the gap. At 900 K it is still rising at one of those limits."]}, "run_times": {"this_property": ["r²SCAN+SOC single point with band energies, 8 runs (24 atoms, 20 k-points): from 13 s (bands at 4 k-points) to 58 s (bands at 62 k-points) on 16 vCPUs, summing to 4.7 min.", "Gaussian-process model of a hybrid's correction to the bands, 3 runs: 1 to 2 s each on 4 vCPUs (Intel Xeon), summing to 4 s.", "HSE06+SOC single point with band energies, 5 runs (24 atoms, 12 k-points, bands at 6 k-points, light settings): 73 s to 2.2 min each on 32 vCPUs, summing to 7.9 min.", "r²SCAN+SOC single point with band energies, 13 runs (24 atoms, 20 k-points): from 50 s (bands at 64 k-points) to 3.4 min (bands at 63 k-points) on 16 vCPUs (Intel Xeon), summing to 26 min.", "BoltzTraP2, band interpolation and Boltzmann transport, 3 runs (24 atoms, 14 bands): from 13 s to 24 s (both of those: 1,071 irreducible k-points) on 4 vCPUs (AMD EPYC), summing to 57 s.", "Together these used 12 vCPU-hours."]}}